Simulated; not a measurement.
{"title": "Diffusion of Ru through TiAl₃, by Al vacancies", "series": ["Guests in TiAl₃, on the Al site", "Ru in intermetallic compounds, on a host atom's site"], "method": "Plane-wave PAW DFT in our DFT code, in a neutral periodic cell of the ideal crystal, of fixed size, at 0 K, with no zero-point energy or spin–orbit coupling. The learned potential PET-MAD-S 1.6 proposed starting structures, and gives none of the values. r²SCAN relaxed them with quicker settings: a 2×2×2 k-mesh, a smearing of 0.2 eV, coarser grids, larger cores for a host's late metals, and plane waves that fade out around 390 eV. r²SCAN's energies are single points at those structures, on a 6×6×5 mesh (interpolated from a coarser one) with that cutoff at 450 eV and a search for lower electronic and magnetic states, and are extrapolated from a smearing of 0.1 eV to none. PBEsol, RPBE and optB86b-vdW gave single points on the coarse mesh, with spin only where r²SCAN has moments and with those structures stretched to each one's own lattice, and take r²SCAN's correction for the mesh.", "search": "The potential found 26 forms and tried 97 paths between them. r²SCAN then made 19 relaxations, screened the saddles that could matter by single points, and made 9 climbing-image elastic bands, from bent starts. No saddle's vibrations were calculated. The search allows one vacancy, within 5.2 Å of the guest, and at most one host atom on a wrong site, so it leaves out clusters of vacancies. This is diffusion through the perfect lattice, while in a real film grain boundaries are often much faster.", "definitions": "The migration barrier is the highest saddle of the lowest path found on which the guest can travel without end, over the defect's lowest form. The pair has to travel as a whole, so the vacancy must also get round the guest, or leave it and come back. A binding energy is positive where the two attract. The activation energies are the highest saddle over the lone guest on its site, with and without the cost of making the vacancy, and hold at low temperature while few guests are paired. But where a vacancy costs less than the binding energy, most guests on these sites are paired in equilibrium, so the one with equilibrium vacancies counts from the pair, and equals the migration barrier. Clusters aren't allowed for. A guest that prefers another sort of site has to pay that difference too. A removed host atom goes to a reservoir at either of two limits. Each is where the host meets that pure element (hexagonal close-packed Ti; face-centred cubic Al) or, if that comes first, where the other element's vacancies cost nothing. Each method has its own limits, which are named as in r²SCAN. These are outer bounds, which ignore antisites, the host's other compounds and any that the guest would form. A relaxation volume is by how much the defect would swell the crystal at a fixed shape (which the bulk modulus also assumes), and directions are on the conventional cell's three axes.", "known_errors": "Against measurements, the main method's activation energies with equilibrium vacancies, taken at a pure element's chemical potential or midway between the two and not at these records' narrower limits, were 51% off on average (2.25 eV, and at worst 101% too high, for Mo in MoSi₂) for 10 cases in TiC, ZrC, NbC, NiAl, MoSi₂, TiSi₂, CoSi₂ and TiN, and 9 were too high. That misses our mark for the values. The other functionals erred alike. The cell's size and the search's limits explain a part. The rest, which wasn't tested, is probably that real samples are off stoichiometry, and diffuse by clusters of defects or along boundaries. So diffusion in a real film may be many decades faster. The barrier wasn't checked apart from the other terms. In tests, a final mesh 1.6 times as dense moved 9 barriers by 0.01 eV on average (0.4% of their size, and 0.03 eV at most), and 21 vacancies' formation energies by 0.03 eV on average (1.4% of their size, and 0.13 eV at most). Cells of twice the size moved 14 barriers by 0.09 eV on average (3.0% of their size, and 0.39 eV at most), and 12 vacancies' formation energies by 0.07 eV on average (2.3% of their size, and 0.29 eV at most). VASP in our DFT code's place moved 7 barriers by 0.01 eV on average (0.3% of their size, and 0.02 eV at most), and 4 vacancies' formation energies by 0.01 eV on average (0.3% of their size, and 0.02 eV at most). The search can miss a lower path or form. Of 53 routes that a test searched again, twice as hard and with other potentials, 4 ended with a saddle or a resting form over 0.1 eV lower, and 2 with one that much higher, by up to 23% of the barrier. Binding energies are less sure in proportion. The denser mesh moved 7 of them by 0.03 eV on average (9% of their size, and 0.06 eV at most), and the larger cells moved 10 by 0.04 eV (10%, and 0.14 eV at most).", "doubts": ["Some of these results are doubtful; see the notes after them."], "host": {"name": "TiAl₃", "structure": "TiAl₃ type", "space_group": "I4/mmm (139)", "r²SCAN lattice constants, Å": [3.825, 3.825, 8.56], "r²SCAN bulk modulus, GPa": 115, "supercell": "108 sites, at least 11.48 Å from their images", "formation energy, eV per atom": {"r²SCAN": -0.43, "PBEsol": -0.4, "RPBE": -0.39, "optB86b-vdW": -0.4}, "r²SCAN mean Bader charges, e": {"Ti": 0.9, "Al": -0.3}, "r²SCAN chemical potentials, in eV from the pure elements'": {"Ti-rich": {"Ti": 0.0, "Al": -0.58}, "Al-rich": {"Ti": -1.74, "Al": 0.0}}}, "values": {"migration barrier, eV": {"r²SCAN": 1.78, "PBEsol": 1.51, "RPBE": 1.51, "optB86b-vdW": 1.48}, "vacancy's formation energy, eV": {"against pure Al": {"r²SCAN": 2.54, "PBEsol": 2.55, "RPBE": 2.28, "optB86b-vdW": 2.44}, "Ti-rich": {"r²SCAN": 1.97, "PBEsol": 2.02, "RPBE": 1.76, "optB86b-vdW": 1.9}, "Al-rich": {"r²SCAN": 2.54, "PBEsol": 2.55, "RPBE": 2.28, "optB86b-vdW": 2.44}}, "activation energy with equilibrium vacancies, eV": {"Ti-rich": {"r²SCAN": 2.83, "PBEsol": 2.71, "RPBE": 2.5, "optB86b-vdW": 2.55}, "Al-rich": {"r²SCAN": 3.4, "PBEsol": 3.25, "RPBE": 3.02, "optB86b-vdW": 3.09}}, "binding energy of the lowest pair, eV": {"r²SCAN": 0.92, "PBEsol": 0.81, "RPBE": 0.77, "optB86b-vdW": 0.83}, "activation energy at a fixed concentration of vacancies, eV": {"r²SCAN": 0.86, "PBEsol": 0.69, "RPBE": 0.74, "optB86b-vdW": 0.65}, "the path's highest hop that moves the guest": {"in which": "the guest moves 2.63 Å", "its top over the lowest pair, eV": {"r²SCAN": 1.68, "PBEsol": 1.44, "RPBE": 1.46, "optB86b-vdW": 1.43}}, "directions": "That barrier is for travel within the (0 0 1) plane or any equivalent. A vacancy that goes further than 5.2 Å from the guest wasn't tried, and might open more directions at that barrier.", "migration barrier in all three dimensions (an upper bound), eV": {"r²SCAN": 2.37, "PBEsol": 2.12, "RPBE": 2.05, "optB86b-vdW": 2.06}, "agreement": "r²SCAN, PBEsol, RPBE and optB86b-vdW put the migration barrier from 1.48 to 1.78 eV, a spread of 17% of r²SCAN's value."}, "rates": {"about": "Each is log₁₀ of a rate in s⁻¹, as ν exp(−E/kT) with that functional's energy. ν is 4.5 THz, the frequency in a sine-shaped well of the limiting hop's r²SCAN height, length and mass. That leaves out the entropy and the number of equivalent hops, which can add two or more decades, and an error of 0.1 eV is 0.75 decades at 400 °C.", "one pair's passages over the highest saddle": {"100 °C": {"r²SCAN": -11.4, "PBEsol": -7.7, "RPBE": -7.8, "optB86b-vdW": -7.4}, "400 °C": {"r²SCAN": -0.7, "PBEsol": 1.4, "RPBE": 1.3, "optB86b-vdW": 1.5}, "800 °C": {"r²SCAN": 4.3, "PBEsol": 5.6, "RPBE": 5.5, "optB86b-vdW": 5.7}}}, "the lowest form, in r²SCAN": {"form": "The guest is on a site of Ti, 0.16 Å from its centre. Empty or shared site: Al (2.8 Å from the guest). An atom of Ti (2.7 Å from the guest) stands on a site of Al.", "guest's nearest atoms' distances, Å": {"Al": [2.54, 2.57, 2.77, 2.77, 2.84, 2.84, 2.85, 2.85, 2.89, 2.89], "Ti": [2.71]}, "guest's Bader charge, e": -2.68, "guest's Bader volume, Å³": 29.1, "guest's moment, μB": 0.0, "relaxation volume, Å³": -7.6, "atoms around the guest (x y z from it, Å)": "Al -1.86 -1.73 0.00; Al 1.91 -1.72 0.00; Ti -1.83 2.00 0.00; Al 0.03 -1.77 2.14; Al 0.03 -1.77 -2.14; Al -1.88 0.14 -2.12; Al -1.88 0.14 2.12; Al 1.93 0.15 -2.09; Al 1.93 0.15 2.09; Al 0.08 2.05 -2.05; Al 0.08 2.05 2.05"}, "the highest saddle, in r²SCAN": {"on a hop in which": "an atom of Al moves 2.71 Å", "that atom's nearest atoms' distances, Å": {"Al": [2.6, 2.65, 2.88, 2.9, 3.0], "Ti": [2.62, 2.63], "Ru": [2.93]}, "guest's nearest atoms' distances, Å": {"Al": [2.62, 2.72, 2.73, 2.76, 2.84, 2.86, 2.87, 2.93], "Ti": [2.66, 2.8, 2.82, 2.95]}, "guest's Bader charge, e": -2.38, "guest's Bader volume, Å³": 26.5, "guest's moment, μB": 0.0, "relaxation volume, Å³": -5.0, "atoms around the guest (x y z from it, Å)": "Al -1.91 1.80 -0.05; Ti 1.78 -0.10 1.97; Al 1.81 -2.04 -0.05; Al 1.83 -0.11 -2.03; Al -1.90 -2.01 -0.05; Ti -1.92 -0.13 2.03; Ti -0.09 1.72 -2.23; Al -0.07 1.79 2.20; Al -1.96 -0.15 -2.08; Al -0.05 -2.06 2.01; Al 0.81 2.82 -0.02; Ti -0.05 -2.03 -2.14"}, "path": {"about": "Energies here are r²SCAN's with the quicker settings, over form A, which is the lowest with the final ones. These hops can be repeated without end, and each round advances the guest by 1.91 Å along [1 0 0] on average.", "forms": {"A": {"energy, eV": 0.0, "form": "The guest is on a site of Ti, 0.16 Å from its centre. Empty or shared site: Al (2.8 Å from the guest). An atom of Ti (2.7 Å from the guest) stands on a site of Al."}, "B": {"energy, eV": 0.69, "form": "The guest is on a site of Al, 0.1 Å from its centre. Empty site: Al (2.8 Å from the guest)."}, "C": {"energy, eV": 1.02, "form": "The guest is on a site of Al, 0.1 Å from its centre. Empty site: Al (3.7 Å from the guest)."}, "D": {"energy, eV": 1.17, "form": "The guest is on a site of Al, 0.04 Å from its centre. Empty site: Al (2.7 Å from the guest)."}}, "hops": [{"from": "B", "to": "C", "in which": "an atom of Al moves 2.76 Å", "top, eV": 1.82}, {"from": "C", "to": "D", "in which": "an atom of Al moves 2.71 Å", "top, eV": 1.83}, {"from": "D", "to": "D", "in which": "the guest moves 2.63 Å", "top, eV": 1.71}, {"from": "D", "to": "C", "in which": "an atom of Al moves 2.71 Å", "top, eV": 1.83}, {"from": "C", "to": "B", "in which": "an atom of Al moves 2.76 Å", "top, eV": 1.82}]}, "notes_on_the_results": {"doubts": ["A host atom's hop limits the path, and atoms can take wrong sites well under its top. Cycles with two host atoms on wrong sites weren't tried, so the barrier is an upper bound.", "The host's atoms are arranged otherwise in the lowest pair than round the lone vacancy. The other methods take r²SCAN's choice for each, which may itself make their binding energies differ."]}, "run_times": ["r²SCAN relaxation of the perfect supercell, in our DFT code (108 atoms): 36 s on 16 vCPUs (AMD EPYC).", "r²SCAN single points at the full cutoff, on the fine mesh with a search for lower electronic states, and on the coarse mesh, in our DFT code, 9 runs (107 to 108 atoms): 532 to 1,147 s each on 16 vCPUs (AMD EPYC).", "single points in PBEsol, RPBE, optB86b-vdW, in our DFT code, 4 runs (107 to 108 atoms): 56 to 436 s each on 8 vCPUs (AMD EPYC).", "relaxations of a reference crystal or molecule in each functional, in our DFT code, 8 runs (2 to 4 atoms): 5 to 48 s each on 8 vCPUs (AMD EPYC).", "a search for forms and paths with the learned potential PET-MAD-S 1.6, which only proposes structures (107 atoms): 771 s on 8 vCPUs (AMD EPYC).", "a stretch of the search for the lowest path, which is many r²SCAN relaxations and elastic bands, in our DFT code (107 atoms): 1,550 s on 16 vCPUs (AMD EPYC).", "a search for single sites' forms with the learned potential PET-MAD-S 1.6, which only proposes structures, 2 runs (107 to 108 atoms): 116 to 367 s each on 4 vCPUs (AMD EPYC, Intel Xeon).", "r²SCAN relaxations of one site, in our DFT code, 2 runs (107 to 108 atoms): 139 to 435 s each on 8 vCPUs (AMD EPYC)."]}